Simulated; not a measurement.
{"formula": "HfV2Ga4", "space_group": "I4/mmm", "property": "magnetic moments under pressure", "method": {"name": "r²SCAN, from cells of slightly less and more volume with the shape and atoms relaxed, at 0 K", "program": "dft", "known_error": "In our tests of r²SCAN on three strongly magnetic metals, the net moment's fall with pressure was within 12% of the measured one in two of them, but three times too small in YFe₂, and in 29 crystals whose d ln m/d ln V was 1 or more, another meta-GGA found no magnetic order in half, and typically differed by a factor of two in the rest."}, "notes": ["The values leave out spin–orbit coupling."], "caution": "The crystal's structure or ground state is in some doubt; see the notes after the results.", "values": {"log_moment_slope_with_log_volume": 2.88, "hydrostatic_bulk_modulus_GPa": 128}, "structure": {"cell": {"a": 6.421, "c": 5.206}, "sites": [["Hf", "2a", 0, 0, 0], ["V", "4d", 0, 0.5, 0.25], ["Ga", "8h", 0.3031, 0.3031, 0]], "relaxed_in": "r²SCAN", "starting_structure": "a calculated one from the Materials Project"}, "ground_state": {"method": "r²SCAN", "program": "dft", "energy_above_hull_meV_per_atom": 0, "magnetic_order": "antiferromagnetic"}, "notes_on_the_results": {"notes": ["With 2% less and more volume (steps of 0.02 in ln V), and the shape and atoms relaxed, in the same magnetic order, the pressure changes by +2.67 and −2.43 GPa, which is a bulk modulus of 128 GPa. Each 1% of volume changes a by 0.30% and c by 0.41%.", "The integral of the spin density's size, which is 0.52 μB per atom, changes by −5.77% when squeezed and by +5.77% when stretched, so d ln m/d ln V is 2.88.", "The remaining notes are on the crystal's structure and ground state.", "Only some starts reach its moments, and DFT often gives such a metal moments that the real one lacks, so this one's may not be real."]}, "run_times": {"this_property": ["r²SCAN relaxation in a fixed cell, 5 runs (14 atoms, 432 k-points, spin-polarised): from 19 s (1 step) to 34 s (3 steps) on 16 vCPUs (AMD EPYC), summing to 2.1 min."]}}